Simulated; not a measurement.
{"formula": "Fr2B2S5", "space_group": "Cmcm", "property": "refractive index and optical absorption", "method": {"name": "r²SCAN+rVV10 by independent particles, moved to HSE06's gap, without excitons, local fields, phonons or spin–orbit coupling", "program": "dft", "known_error": "In our tests on 54 crystals with direct gaps over 1.2 eV, it missed the refractive index measured below the gap by 3% on average, while Abbe numbers were about a quarter too high, and absorption near the edge was often only half the measured."}, "notes": ["Local fields, which are strong in a molecule or a molecular ion, would lower the index most along its bonds, and can halve the birefringence.", "The onsets share the error of HSE06's gap. In our tests on 150 semiconductors to which it gave 1 to 4 eV, HSE06 missed the measured gap by 0.3 eV on average, and was up to about 1 eV too narrow in ionic ones.", "Coordinates of k are in the reciprocal axes of the conventional cell.", "The remaining notes are on the crystal's structure and ground state.", "Nearly all the compounds of Fr from which the hull is built are copies of like elements' compounds, so a missing competing phase is likelier than usual.", "The gap in r²SCAN+rVV10 is typically 20 to 30% too narrow, by our tests."], "values": {"refractive_index_at_long_wavelengths": 1.92, "electronic_permittivity": 3.68, "refractive_index_at_589_nm": 1.98, "refractive_index_at_589_nm_by_polarisation": {"along a": 2.2, "along b": 1.99, "along c": 1.74}, "birefringence_at_long_wavelengths": 0.395, "birefringence_at_589_nm": 0.461, "abbe_number": 19, "onset_of_direct_absorption_at_1_per_μm_eV": 3.58, "onset_above_band_gap_eV": 0.03, "onset_of_direct_absorption_at_10_per_μm_eV": 3.96, "direct_absorption_at_589_nm_per_μm": 0, "efficiency_of_an_ideal_solar_cell_0.5_μm_thick_by_direct_absorption_percent": 0.9}, "structure": {"cell": {"a": 15.764, "b": 7.622, "c": 9.265}, "sites": [["Fr", "8e", 0.1501, 0, 0], ["B", "8g", 0.0927, 0.4123, 0.25], ["S", "4c", 0, 0.2646, 0.25], ["S", "8g", 0.0665, 0.6468, 0.25], ["S", "8g", 0.1982, 0.342, 0.25]], "relaxed_in": "r²SCAN+rVV10", "starting_structure": "a guess, made by putting other elements into another crystal's structure, with its cell estimated from like compounds, by learned potentials and a fit to DFT's volumes"}, "ground_state": {"method": "r²SCAN+rVV10", "program": "dft", "energy_above_hull_meV_per_atom": 30, "magnetic_order": "none"}, "notes_on_the_results": {"notes": ["Every transition is moved up by 0.81 eV, which makes the least direct gap 3.55 eV, as in HSE06. That is also its band gap.", "The transition across r²SCAN+rVV10's least direct gap, at the zone-boundary point k = (1, 0, 0), is weak: its Kane energy 2|p|²/m is 0.58 eV, as a mean over polarisations (0.00 along a, 1.7 along b and 0.00 along c). The first transition at that point whose mean Kane energy is 1 eV or more lies 1.26 eV higher.", "Some polarisation reaches 1 per μm at 3.55 eV, and at 3.90 eV all of them do, a spread of 0.36 eV. By axis, it is first reached at 3.77 eV along a, 3.55 eV along b and 3.90 eV along c.", "Up to 11 eV, the mean ε₂, smoothed by 0.1 eV, has peaks of 2.7 at 4.6 eV, 4.7 at 5.2 eV, 4.0 at 7.1 eV and 5.8 at 8.8 eV."]}, "run_times": {"this_property": ["HSE06 single point with band energies (18 atoms, 3×3×3 k-mesh, bands at 5 k-points): 25 s on 32 vCPUs (Intel Xeon).", "r²SCAN+rVV10 single point with independent-particle optics, 2 runs (18 atoms, 36 k-points): 99 s (1 k-point for the optics, 41 empty bands) and 16 min (97 empty bands, k·p interpolation between the k-points) on 4 vCPUs (Intel Xeon).", "Together these used 85 vCPU-minutes."]}}